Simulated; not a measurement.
{"material": "amorphous Nd₂Si₂O₇ on GaN", "family": "amorphous insulators on GaN and silicon carbide", "design": {"channel": "GaN", "host": "Si", "guest": "Nd", "share": 0.5, "nitrogen": 0}, "what": "one cell of amorphous Nd₂Si₂O₇", "formula": "Nd18O63Si18", "method": "Quenched from the melt with the learned potential PET-MAD, which also gave the vibrations, and relaxed with its cell in r²SCAN (our DFT code). The gap with vibrations is from one snapshot, so its difference from the gap at rest is noisy. A gap is at Γ. It passes over one filled level for every 20 anions, and up to as many empty ones that are spread over fewer than ten atoms. The optical permittivity is from r²SCAN in VASP.", "check_against_measurements": {"summary": "Barriers for holes were compared with 18 photoemission values from three groups, mostly of simple oxides on GaN. A change of insulator within one group's values was 0.63 eV off, against 1.03 eV for predicting no change, but among the metal oxides alone it was hardly better than predicting no change. Barriers for electrons failed the same check (1.6 eV off, no better than no change), and oxynitrides, the interface's own dipole and the other properties are unchecked.", "properties": {"barrier for holes": {"bar": "missed, with an error in a change of 0.63 eV, where 0.5 was allowed and predicting no change gives 1.03", "least_change_taken_as_resolved": "0.65 eV"}}, "failed": {"barrier for electrons": "an error in a change of 1.63 eV, against a bar of 0.50 and 1.60 for predicting no change"}}, "known_limit": "Against 12 measured cases on GaN and SiC, ten of this method's conduction edges were within about 0.8 eV, as often high as low. MgO's was about 3 eV too low, and that of an oxide of Al and Ti 1.5 eV too high. So a change in the barrier for electrons between insulators was no better than predicting none. Where our DFT code holds a lanthanide's 4f shell in the core, it uses pslibrary's PAW files with an added f projector. That projector was set by agreement with VASP, so a repeat in VASP isn't wholly independent.", "caveats": ["The learned potential treated Nd as La. DFT has Nd with its 4f shell in the core, so the edges leave out any 4f levels.", "By our own rule, a cell is partly crystallised if its cations' strongest Bragg peak is over half a perfect crystal's. Glassy ones have 0.15 to 0.4 of it, and some lie between.", "The hybrid's gaps of these glasses can miss those of real films by about 2 eV either way. Silica's is 9.9 eV against a measured 8.9 (Afanas'ev and Stesmans, 2000), and MgO's barriers on GaN are 2.3 eV for holes and 0.1 for electrons, against a measured 1.2 and 2.8 (Supardan and colleagues, 2019)."], "quench_ps": 13.8, "partly_crystallised": false, "density_g_cm3": 4.949, "optical_permittivity_zz": 3.226, "gap_ev": {"r2scan": 4.575, "hse06": 5.625, "dielectric_dependent_pbe0": 6.929, "dielectric_dependent_pbe0_with_vibrations": 6.644}, "cations": {"Nd": {"anions_around": 7.278, "median_bond_angstrom": 2.471}, "Si": {"anions_around": 4.056, "median_bond_angstrom": 1.625}}, "largest_force_left_ev_angstrom": 0.044, "structure_from_learned_potential": {"lattice_angstrom": [[11.342, 0.0, 0.0], [0.0, 11.342, 0.0], [0.0, 0.0, 11.342]], "sites_fractional": [["Si", 0.5025, 0.1855, 0.5384], ["Si", 0.3263, 0.4393, 0.1472], ["O", 0.9797, 0.4623, 0.406], ["Nd", 0.7478, 0.059, 0.8941], ["Nd", 0.5943, 0.6343, 0.5312], ["O", 0.6135, 0.2094, 0.6213], ["Si", 0.6588, 0.3033, 0.3591], ["Nd", 0.2943, 0.4079, 0.6614], ["O", 0.7859, 0.8431, 0.2121], ["O", 0.6844, 0.6905, 0.3531], ["Si", 0.914, 0.1843, 0.0886], ["O", 0.0968, 0.9405, 0.2824], ["O", 0.5654, 0.5734, 0.8665], ["Nd", 0.3347, 0.2371, 0.3269], ["O", 0.6337, 0.4411, 0.3882], ["O", 0.4343, 0.9747, 0.0383], ["O", 0.3301, 0.97, 0.2527], ["Si", 0.2228, 0.942, 0.3452], ["O", 0.3792, 0.2561, 0.5432], ["O", 0.7043, 0.5768, 0.0971], ["Nd", 0.6971, 0.0048, 0.5925], ["Si", 0.2946, 0.6809, 0.397], ["O", 0.9214, 0.5035, 0.0086], ["O", 0.9593, 0.1107, 0.9735], ["O", 0.7763, 0.2485, 0.4155], ["O", 0.8887, 0.8905, 0.8837], ["O", 0.3037, 0.6099, 0.7578], ["O", 0.7865, 0.2301, 0.0502], ["Nd", 0.3644, 0.2076, 0.918], ["O", 0.9245, 0.09, 0.1942], ["Si", 0.0018, 0.8647, 0.7942], ["O", 0.9016, 0.3648, 0.8218], ["Nd", 0.5462, 0.782, 0.8376], ["O", 0.0579, 0.9834, 0.737], ["Nd", 0.7861, 0.3242, 0.6274], ["Si", 0.7971, 0.7793, 0.349], ["Si", 0.3177, 0.7085, 0.6559], ["Si", 0.6134, 0.1738, 0.1281], ["O", 0.2835, 0.6302, 0.5346], ["Nd", 0.0427, 0.9302, 0.0809], ["O", 0.171, 0.1881, 0.2015], ["O", 0.5759, 0.2048, 0.9949], ["Si", 0.5365, 0.4623, 0.7813], ["Si", 0.055, 0.3752, 0.4915], ["Nd", 0.0403, 0.6511, 0.5143], ["Si", 0.8369, 0.6715, 0.6991], ["O", 0.3516, 0.7925, 0.9316], ["O", 0.4249, 0.3823, 0.8278], ["O", 0.9925, 0.3005, 0.1259], ["O", 0.3771, 0.4359, 0.281], ["O", 0.9436, 0.7732, 0.6884], ["O", 0.2119, 0.9849, 0.998], ["O", 0.2351, 0.206, 0.7377], ["O", 0.6911, 0.0488, 0.133], ["O", 0.4928, 0.1188, 0.1986], ["O", 0.3668, 0.5581, 0.0839], ["Si", 0.4485, 0.9838, 0.1789], ["Nd", 0.2798, 0.0126, 0.641], ["O", 0.8222, 0.1318, 0.7173], ["O", 0.787, 0.8795, 0.4489], ["Si", 0.9589, 0.4859, 0.8703], ["O", 0.9839, 0.2683, 0.5584], ["O", 0.1089, 0.4651, 0.5882], ["O", 0.0164, 0.7189, 0.1045], ["O", 0.869, 0.5982, 0.8211], ["O", 0.0947, 0.5019, 0.8427], ["O", 0.4541, 0.7538, 0.645], ["O", 0.1776, 0.4257, 0.1389], ["O", 0.5043, 0.4903, 0.6438], ["O", 0.546, 0.2204, 0.4028], ["O", 0.259, 0.8222, 0.4123], ["O", 0.8496, 0.5833, 0.5895], ["O", 0.6588, 0.3864, 0.7859], ["O", 0.1619, 0.2573, 0.9677], ["O", 0.643, 0.2886, 0.2125], ["O", 0.4781, 0.0446, 0.5465], ["O", 0.5498, 0.8884, 0.2162], ["Nd", 0.8378, 0.7084, 0.0104], ["Nd", 0.7169, 0.4099, 0.9794], ["O", 0.1815, 0.6235, 0.3321], ["O", 0.4318, 0.6702, 0.3666], ["O", 0.9202, 0.7061, 0.3495], ["O", 0.6357, 0.9545, 0.7695], ["Nd", 0.2134, 0.6388, 0.9411], ["O", 0.3708, 1.0, 0.8266], ["Nd", 0.02, 0.1379, 0.3651], ["Nd", 0.0387, 0.1905, 0.7902], ["Si", 0.6748, 0.9064, 0.1463], ["Nd", 0.0124, 0.5504, 0.2201], ["O", 0.151, 0.3036, 0.4128], ["O", 0.2146, 0.0537, 0.435], ["O", 0.0866, 0.7895, 0.8802], ["O", 0.2246, 0.8139, 0.6593], ["Nd", 0.553, 0.5705, 0.2314], ["O", 0.3628, 0.3113, 0.0972], ["O", 0.7061, 0.7248, 0.6999], ["Si", 0.3301, 0.9315, 0.9447], ["Si", 0.1367, 0.2859, 0.1031], ["O", 0.6736, 0.8551, 0.014]]}, "structure_after_r2scan": {"lattice_angstrom": [[11.682, 0.003, 0.005], [0.003, 10.594, 0.327], [0.005, 0.327, 11.152]], "sites_fractional": [["Si", 0.5312, 0.162, 0.509], ["Si", 0.3032, 0.4427, 0.1309], ["O", 0.0107, 0.4581, 0.4096], ["Nd", 0.7201, 0.0955, 0.8631], ["Nd", 0.5765, 0.6452, 0.497], ["O", 0.6334, 0.1853, 0.6008], ["Si", 0.6329, 0.3721, 0.3329], ["Nd", 0.3038, 0.3676, 0.6388], ["O", 0.7768, 0.8349, 0.2271], ["O", 0.7122, 0.7872, 0.4444], ["Si", 0.8989, 0.1735, 0.0757], ["O", 0.1224, 0.933, 0.2759], ["O", 0.5692, 0.5232, 0.8448], ["Nd", 0.3315, 0.2395, 0.3313], ["O", 0.6, 0.5213, 0.3256], ["O", 0.3866, 0.0037, 0.0756], ["O", 0.3479, 0.9857, 0.3044], ["Si", 0.2257, 0.9429, 0.3669], ["O", 0.3958, 0.1759, 0.5484], ["O", 0.6588, 0.6394, 0.0361], ["Nd", 0.7144, 0.9685, 0.5869], ["Si", 0.2903, 0.6777, 0.3993], ["O", 0.8943, 0.5263, 0.0386], ["O", 0.9322, 0.1004, 0.9551], ["O", 0.7515, 0.3382, 0.3968], ["O", 0.8458, 0.8974, 0.822], ["O", 0.3169, 0.5532, 0.76], ["O", 0.769, 0.2251, 0.0576], ["Nd", 0.362, 0.1953, 0.9267], ["O", 0.9301, 0.0698, 0.1823], ["Si", 0.9748, 0.8717, 0.7759], ["O", 0.897, 0.3651, 0.8586], ["Nd", 0.5769, 0.7524, 0.8328], ["O", 0.057, 0.9853, 0.7214], ["Nd", 0.7838, 0.3297, 0.6016], ["Si", 0.8277, 0.8151, 0.3679], ["Si", 0.3318, 0.6712, 0.6638], ["Si", 0.6201, 0.1894, 0.1359], ["O", 0.3003, 0.601, 0.5352], ["Nd", 0.0694, 0.9422, 0.0746], ["O", 0.1522, 0.2008, 0.2353], ["O", 0.5678, 0.1917, 0.0006], ["Si", 0.5634, 0.4079, 0.7553], ["Si", 0.0753, 0.3591, 0.5024], ["Nd", 0.0453, 0.6348, 0.5248], ["Si", 0.8358, 0.6602, 0.6931], ["O", 0.4459, 0.7854, 0.9827], ["O", 0.4491, 0.322, 0.7786], ["O", 0.9816, 0.2945, 0.1031], ["O", 0.3567, 0.4547, 0.2623], ["O", 0.9466, 0.7633, 0.6706], ["O", 0.2339, 0.8401, 0.0201], ["O", 0.2239, 0.1984, 0.7439], ["O", 0.6919, 0.0713, 0.2062], ["O", 0.4963, 0.1392, 0.2152], ["O", 0.3379, 0.5657, 0.0483], ["Si", 0.4495, 0.9982, 0.2065], ["Nd", 0.2583, 0.0085, 0.6617], ["O", 0.8397, 0.1413, 0.6999], ["O", 0.8778, 0.9424, 0.4247], ["Si", 0.9423, 0.4966, 0.9037], ["O", 0.9922, 0.2396, 0.5344], ["O", 0.1003, 0.4343, 0.624], ["O", 0.9893, 0.7557, 0.1255], ["O", 0.8502, 0.6067, 0.8352], ["O", 0.0732, 0.5203, 0.8799], ["O", 0.4596, 0.7281, 0.6516], ["O", 0.1597, 0.4277, 0.123], ["O", 0.5767, 0.4576, 0.6145], ["O", 0.5313, 0.2831, 0.401], ["O", 0.2488, 0.8153, 0.4505], ["O", 0.8659, 0.5507, 0.6061], ["O", 0.6778, 0.3265, 0.7959], ["O", 0.1569, 0.1985, 0.992], ["O", 0.6283, 0.3337, 0.1883], ["O", 0.5576, 0.0228, 0.4657], ["O", 0.5469, 0.8858, 0.2054], ["Nd", 0.8356, 0.7537, 0.0045], ["Nd", 0.7069, 0.4326, 0.9784], ["O", 0.1776, 0.6308, 0.3345], ["O", 0.417, 0.6963, 0.347], ["O", 0.9209, 0.7019, 0.3704], ["O", 0.6165, 0.9533, 0.7628], ["Nd", 0.2062, 0.6629, 0.9016], ["O", 0.3486, 0.9837, 0.8541], ["Nd", 0.0056, 0.099, 0.3699], ["Nd", 0.0192, 0.2024, 0.78], ["Si", 0.6816, 0.9295, 0.165], ["Nd", 0.0138, 0.5672, 0.2221], ["O", 0.2027, 0.3214, 0.4597], ["O", 0.1923, 0.0493, 0.4583], ["O", 0.0368, 0.8013, 0.8912], ["O", 0.2384, 0.7748, 0.7027], ["Nd", 0.4963, 0.6386, 0.1611], ["O", 0.343, 0.3054, 0.0942], ["O", 0.7121, 0.7224, 0.6755], ["Si", 0.3552, 0.8981, 0.9785], ["Si", 0.1216, 0.2741, 0.1082], ["O", 0.6985, 0.9205, 0.0233]]}, "run_times": ["r²SCAN and HSE06 on the channel's crystal in our DFT code (4 atoms): 11 s on 16 vCPUs (Intel Xeon).", "melt, quench and vibrations of the glass with PET-MAD, 6 runs (99 atoms): 1,930 to 2,028 s each on 4 vCPUs (AMD EPYC).", "r²SCAN relaxation of the glass in our DFT code, 6 runs (99 atoms): 196 to 910 s each on 16 vCPUs (Intel Xeon).", "levels of the glass in our DFT code, once with HSE06 and twice with dielectric-dependent PBE0, 6 runs (99 atoms): 244 to 533 s each on 16 vCPUs (Intel Xeon).", "melt and quench of the insulator on the channel with PET-MAD, 10 runs (287 atoms): 905 to 2,246 s each on 16 vCPUs (AMD EPYC, Intel Xeon).", "r²SCAN relaxation of the stack in our DFT code, 10 runs (377 atoms): 560 to 1,309 s each on 16 vCPUs (Intel Xeon)."]}